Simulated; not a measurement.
{"formula": "FeRh3Zn2", "space_group": "P4/mmm", "property": "optical response and colour of a metal", "method": {"name": "r²SCAN", "program": "dft", "known_error": "In our tests on 21 metals, its reflectance near 633 nm missed the measured one by 4 percentage points in the median, but by 19 to 28 in copper, TiN and AuAl₂, and in an earlier test by 38 in VN."}, "notes": ["The spectrum is that of independent particles, without local fields or spin–orbit coupling. The free electrons' damping isn't calculated, but taken as 0.1 eV. The transitions between bands are smeared by 0.1 eV, and their lifetimes, which would smooth peaks and dips, are left out.", "A reflectance is a flat surface's at normal incidence, and the colour is that of its mirror reflection in daylight. They and ε are means over polarisations. The film is free-standing and has that mean ε, and the sunlight is AM1.5G. The sphere is far smaller than the wavelength, and a value for a range is a mean over photon energy.", "These are the figures of the magnetic order that is given, and can change much with that order. The plasma energy and colour can be far off if the moments are false.", "The lowest plasmon is taken as the first energy at which ε₁ rises through zero with an ε₂ under 2, or under 5 if that zero is sharp. The strongest peak of energy loss can lie far higher. Over 8 eV ε₁ often grazes zero, so the plasmon can be many eV wide, and another zero could have counted. Its energy hasn't been tested against measurement.", "The remaining notes are on the crystal's structure and ground state.", "r²SCAN can give a metal moments that are too large, or that the real one lacks, and can choose the wrong order."], "caution": "The crystal's structure or ground state is in some doubt; see the notes after the results.", "values": {"unscreened_plasma_energy_of_free_electrons_eV": 5.14, "least_unscreened_plasma_energy_over_polarisations_eV": 2.99, "polarisation_of_plasmon_and_onset": "across c", "lowest_plasmon_eV": 19.01, "interband_onset_eV": null, "reflectance_percent": {"450 nm": 58, "550 nm": 56, "633 nm": 56, "650 nm": 57}, "permittivity_at_633_nm": {"ε1": -0.34, "ε2": 23}, "interband_ε2": {"0.5 eV": 47, "0.75 eV": 39, "1 eV": 33, "1.25 eV": 24, "1.5 eV": 25, "2 eV": 23, "3 eV": 15, "5 eV": 5.3}, "plasmonic_quality_−ε1/ε2_at_633_nm": 0.01, "colour_CIELAB": {"L*": 80, "a*": 1, "b*": -2, "C*": 2}, "sunlight_absorbed_by_an_opaque_piece_percent": 39, "daylight_through_a_10_nm_film_percent": 20, "width_of_hyperbolic_range_eV": 0.0, "absorption_of_a_small_sphere_in_water_um2_per_um3": {"400 to 700 nm": 13, "700 to 1350 nm": 5.3}, "mean_interband_ε2_from_800_to_2500_nm": 33}, "structure": {"cell": {"a": 3, "c": 8.882}, "sites": [["Fe", "1a", 0, 0, 0], ["Rh", "1d", 0.5, 0.5, 0.5], ["Rh", "2h", 0.5, 0.5, 0.1633], ["Zn", "2g", 0, 0, 0.3346]], "relaxed_in": "r²SCAN", "starting_structure": "a calculated one from the Alexandria database"}, "ground_state": {"method": "r²SCAN", "program": "dft", "energy_above_hull_meV_per_atom": 0, "magnetic_order": "antiferromagnetic"}, "notes_on_the_results": {"notes": ["The free electrons' plasma energy is 5.14 eV (5.9 across c and 3.0 along c). The plasmon is given for light polarised across c, where the crystal conducts best. That polarisation's ε₁ first rises through zero at 1.27 eV, but with an ε₂ of 23 that is too damped to count as a plasmon. The lowest zero that is sharp, or has little loss, is the plasmon at 19.01 eV.", "For light polarised across c, the ε₂ of the transitions between bands is already over 1 at 0.3 eV, the lowest energy that is looked at, so no onset is given. A clear window, in which it stays under 1 just above the plasmon, is looked for only where the plasmon lies under 5 eV.", "At 633 nm, by axis, ε is −0.87 + 22i across c and 0.74 + 27i along c.", "The absorption of a small sphere of it in water has no strong, clear peak between 0.5 and 5 eV, but rises to 89 μm² per μm³ by 5 eV. The sphere's plasmon needs ε₁ near −3.5 and a small ε₂.", "From 6.88 eV to 7.58 eV, ε₁ is negative for one polarisation and positive for another, and that is the widest of several such stretches. But to count as hyperbolic it has to be larger in size than ε₂ in both, and no such range is 0.05 eV wide. Within that stretch it comes nearest at 7.16 eV, where ε is −0.34 + 4.3i across c and 0.32 + 3.8i along c.", "The remaining notes are on the crystal's structure and ground state.", "The ground state leaves out spin–orbit coupling, which is strong on Rh, and can change or remove the moments, and with them the order and any gap."]}, "run_times": {"this_property": ["r²SCAN single point with independent-particle optics (12 atoms, 576 k-points, 288-point k-mesh for the optics, 184 bands, k·p interpolation between the k-points, spin-polarised): 76 s on 16 vCPUs (AMD EPYC)."]}}